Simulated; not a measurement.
{"formula": "InGa2Sb3", "space_group": "Cc", "property": "band gap", "method": {"name": "HSE06, without phonons or spin–orbit coupling, but for the values that name the coupling", "program": "dft"}, "notes": ["The change that spin–orbit coupling makes to the gap is from HSE06 made self-consistent with it.", "In our tests on 16 gaps under 4 eV, HSE06 with the coupling was 0.2 eV narrower than measured on average, and it can be 1 eV narrower in an ionic crystal.", "The remaining notes are on the crystal's structure and ground state.", "The ground state's two gaps alone don't show whether spin–orbit coupling has inverted the bands."], "values": {"band_gap_eV": 0.65, "gap_type": "direct", "valence_top_at": "Γ", "conduction_bottom_at": "Γ", "least_direct_gap_eV": 0.65, "band_gap_with_spin_orbit_eV": 0.4, "least_direct_gap_with_spin_orbit_eV": 0.4}, "structure": {"cell": {"a": 7.64, "b": 13.249, "c": 7.629, "beta": 109.3}, "sites": [["In", "4a", 0, 0.0855, 0], ["Ga", "4a", 0.0002, 0.4168, -0.0002], ["Ga", "4a", 0.4995, 0.246, 0.9993], ["Sb", "4a", 0.3652, 0.4079, 0.1119], ["Sb", "4a", 0.3684, 0.2412, 0.6294], ["Sb", "4a", 0.3898, 0.0817, 0.1312]], "relaxed_in": "r²SCAN+rVV10", "starting_structure": "a calculated one from the Alexandria database"}, "ground_state": {"method": "r²SCAN+rVV10", "program": "dft", "energy_above_hull_meV_per_atom": 7, "band_gap_eV": 0.32, "band_gap_with_spin_orbit_eV": 0.1, "magnetic_order": "none"}, "notes_on_the_results": {"on_the_method": {"known_error": "In our tests on 27 semiconductors to which it gave under 1 eV, HSE06 missed the measured gap by 0.2 eV on average."}}, "run_times": {"this_property": ["HSE06 single point with band energies, 3 runs (12 atoms): from 22 s (18 k-points, bands at 3 k-points) to 40 s (36 k-points, bands at 1 k-point) on 16 vCPUs (AMD EPYC), summing to 98 s.", "HSE06+SOC single point (12 atoms, 3×3×3 k-mesh): 4.0 min on 16 vCPUs (Intel Xeon).", "HSE06+SOC single point with band energies, 2 runs (12 atoms, 3×3×3 k-mesh, bands at 5 k-points): 3.6 to 5.0 min each on 32 vCPUs.", "Together these used 6.1 vCPU-hours."]}}